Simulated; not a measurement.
{"formula": "Y3CoIn3Sn2", "space_group": "P-62m", "property": "orbital make-up of the electronic states", "method": {"name": "r²SCAN, with Löwdin's projections of the states", "program": "our DFT code", "known_error": "In our tests on 61 crystals, our DFT code and VASP agreed within 0.05 eV on a centre and 1 point on a share nine times in ten, but another choice of orbitals often changes a share by 10 to 60% of itself, and typically moves a centre by 0.1 eV, or by 0.3 for an early metal's d and 0.7 for a metal's p."}, "notes": ["Our DFT code projects the states on free atoms' orbitals, made orthogonal by Löwdin's method, and our own script averages over energy, so counts and shares are approximate.", "A shell's centre is the mean energy of the middle 80% of its filled states, over all its element's atoms, and its marks are the means around their 10% and 90% points. Its count includes its share of the bonds, so a formally empty shell has one too.", "Energies are from the Fermi level, and states are counted down to −12 eV, or −17 for Y 4d, In 5s, In 5p, Sn 5s and Sn 5p. A shell may have gaps between its marks, so its centre is a mean and needn't be a level. Weight in a distant band can pull a mark far out, and the centre too.", "Densities of states are of both spins, and are converged to about 5%, except beside narrow peaks and in dips. Those at the Fermi level are averaged over about 0.1 eV, so beside a steep edge they take in its tail.", "The rest of the states lies in shells that aren't named, such as most elements' outer s, or in no orbital, as between the atoms. Most metals' empty p shells aren't projected on, so their neighbours' counts and shares take in part of that weight.", "The d shell of Y is wide enough to take in part of the neighbours' states, so its weight in the filled states and at the Fermi level can be too high.", "These states are calculated without spin–orbit coupling, which would split In 5p and Sn 5p.", "The remaining notes are on the crystal's structure and ground state.", "r²SCAN puts the magnetic metals Cr, Fe and Co too low in energy beside many of their compounds, so one that has been made can seem unstable, most of all where that element is among its competing phases.", "r²SCAN can give a metal moments that are too large, or that the real one lacks, and can choose the wrong order."], "values": {"filled_shells": {"Y 4d": {"electrons_per_atom": 2.1, "centre_eV": -2.32, "lower_mark_eV": -6.6, "upper_mark_eV": -0.5}, "Co 3d": {"electrons_per_atom": 7.9, "centre_eV": -1.92, "lower_mark_eV": -3.1, "upper_mark_eV": -0.9}, "In 5s": {"electrons_per_atom": 1.1, "centre_eV": -6.22, "lower_mark_eV": -9.1, "upper_mark_eV": -2.1}, "In 5p": {"electrons_per_atom": 2.2, "centre_eV": -3.37, "lower_mark_eV": -7.8, "upper_mark_eV": -1.1}, "Sn 5s": {"electrons_per_atom": 1.3, "centre_eV": -8.05, "lower_mark_eV": -9.5, "upper_mark_eV": -4.2}, "Sn 5p": {"electrons_per_atom": 3.0, "centre_eV": -2.82, "lower_mark_eV": -6.0, "upper_mark_eV": -1.1}}, "states_at_the_fermi_level_per_eV_per_atom": 0.27, "mean_states_per_eV_per_atom_in_ranges_from_the_fermi_level": {"−1.5 to 0 eV": 0.57, "−0.3 to 0 eV": 0.26, "0 to 0.3 eV": 0.39, "0 to 1.5 eV": 0.56}, "shares_at_the_fermi_level_percent": {"Y 4d": 57, "In 5p": 14, "Co 3d": 12, "Sn 5p": 8, "In 5s": 3, "Sn 5s": 1, "the rest": 5}, "states_at_the_fermi_level_per_eV_per_atom_of_its_element": {"Y 4d": 0.46, "Co 3d": 0.3, "In 5s": 0.021, "In 5p": 0.11, "Sn 5s": 0.007, "Sn 5p": 0.098}}, "structure": {"cell": {"a": 7.554, "c": 4.331}, "sites": [["Y", "3f", 0.3839, 0, 0], ["Co", "1a", 0, 0, 0], ["In", "3g", 0.7675, 0, 0.5], ["Sn", "2d", "1/3", "2/3", 0.5]], "relaxed_in": "r²SCAN", "starting_structure": "a calculated one from the Alexandria database"}, "ground_state": {"method": "r²SCAN", "program": "our DFT code", "energy_above_hull_meV_per_atom": 24, "magnetic_order": "antiferromagnetic"}, "notes_on_the_results": {"notes": ["Within 1.5 eV of the Fermi level the density of states, per eV and atom and averaged over about 0.1 eV, is highest (1.08) at −1.05 eV. Within 1.5 eV of the Fermi level it is lowest (0.18) at −0.45 eV."]}, "run_times": {"this_property": ["Our DFT code, r²SCAN single point with density of states (18 atoms, 144 k-points, 800-point k-mesh for the density of states, spin-polarised): 56 s on 16 vCPUs (AMD EPYC)."]}}